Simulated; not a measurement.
{"formula": "ZrNbCu2Sn4", "space_group": "P4mm", "property": "Bader charges", "method": {"name": "r²SCAN, with Bader's analysis of the density", "program": "our DFT code", "known_error": "In our tests on over 100 crystals, our DFT code's and VASP's mean charges of an element differed by 0.01 e in the median, and by about 0.3 e at most, in perchlorates, where our DFT code's match a calculation with all the electrons."}, "notes": ["Sites are numbered by element in the order of the structure's list, and are given only where an element's atoms differ by 0.05 e or more.", "A Bader charge is not an oxidation state: in a salt it's usually smaller, and in an alloy it also counts how the atoms share the space.", "Our own script averages the atoms' charges, and gives any maximum of the density on a bond between two like atoms of a non-metal or metalloid to those atoms.", "Electrons between the atoms, as in an electride, count as an atom's unless the density has a maximum there.", "The values leave out spin–orbit coupling.", "The remaining notes are on the crystal's structure and ground state.", "r²SCAN puts grey tin, the reference for Sn, about 0.1 eV per atom too far below white tin, the metal (against the real difference in Mehl et al., arXiv:2010.07168). So a metal's formation energy can be about 0.1 eV too high for each Sn atom, as our fit to measured intermetallics also finds, with a wide scatter. That changes its energy above the hull only where elemental Sn is a competing phase."], "structure": {"cell": {"a": 4.088, "c": 9.271}, "sites": [["Zr", "1a", 0, 0, 0], ["Nb", "1b", 0.5, 0.5, 0.4866], ["Cu", "2c", 0.5, 0, 0.7404], ["Sn", "1a", 0, 0, 0.5664], ["Sn", "1b", 0.5, 0.5, 0.9156], ["Sn", "2c", 0.5, 0, 0.2501]], "relaxed_in": "r²SCAN", "starting_structure": "a calculated one from the Open Quantum Materials Database"}, "values": {"mean_charges_e": {"Zr": 1.35, "Nb": 0.82, "Cu": -0.29, "Sn": -0.4}, "charges_of_unlike_sites_e": {"Sn1": -0.29, "Sn2": -0.55, "Sn3": -0.38}, "mean_basin_volumes_Å3": {"Zr": 15.9, "Nb": 17.4, "Cu": 14.5, "Sn": 23.1}}, "ground_state": {"method": "r²SCAN", "program": "our DFT code", "energy_above_hull_meV_per_atom": 46, "magnetic_order": "none"}, "run_times": {"this_property": ["Our DFT code, r²SCAN single point with Bader charges (8 atoms, 576 k-points): 38 s on 4 vCPUs (AMD EPYC)."]}}